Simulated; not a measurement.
{"step": "MoOI4* → MoOI3* + I*", "face": "tetragonal MoSi₂(112)", "about": "Part of a network of reactions for the thermal atomic layer deposition of MoSi2 on itself. The slab was cut from the crystal at rev-vdW-DF2's lattice (a = 3.215, c = 7.867 Å), and is 8.3 Å thick, with its lowest 57% of atoms held and Si outermost. In rev-vdW-DF2 it had the lowest surface energy of 19 endings of 9 low-index faces that aren't polar, each in its smallest cell, at chemical potentials midway between those of the film's equilibria with its two neighbouring solids. In rev-vdW-DF2's tests of this slab with Cl, CO and an adatom, a finer k-mesh than the energies' moved an energy of adsorption by up to 0.02 eV (1.8%), a wider cell (where the site was the same) by 0.03 eV (2.3%), and more held layers by 0.09 eV (7.4%), where the percentages are of those energies' mean size. Its outer atoms shift off their symmetric places, in patterns that lie within 0.02 eV a cell of one another. The film is taken to be this form of the crystal, though it may grow in another, or be amorphous.", "method": "Plane-wave PAW DFT in our DFT code. rev-vdW-DF2 made the structures and vibrations, from starts that learned potentials proposed, and r²SCAN+rVV10, optB88-vdW and RPBE are single points on those structures. optB88-vdW is close kin to rev-vdW-DF2, so their agreement shows little, and RPBE has no dispersion, so it binds large fragments too weakly. A star marks what is adsorbed. Each fragment is alone in its cell on a clean face, where a film that grows is crowded and rough. Energies are electronic, with no zero-point energy unless they say so. The slab is Mo24Si60, with its lowest 48 atoms held, in a cell of 1.24 nm² by 25 Å, with a dipole correction. Its k-mesh is 2×2 shifted for structures and 3×3 for energies, which are extrapolated from a Gaussian smearing of 0.2 eV. Each energy had a search for lower electronic states. rev-vdW-DF2's also tested for a magnet, and the other methods have spin only where it found one. Wavenumbers are with the slab held still, so by the reduced mass the stretch of a bond to one of its atoms is too low, by up to about half where that atom is much the lighter. Reactants and products are each at their lowest found, and apart, from runs that aren't among those timed here. Free molecules and solids were relaxed in rev-vdW-DF2 too, in cells and meshes of their own, and each method has one cutoff for them and the slab. Atoms count as bonded within 1.22 times the sum of their covalent radii plus 0.1 Å, and hollows of different stacking aren't told apart.", "search": "The learned potential PET-MAD began 18 scans and 40 guesses with the bonds half made, and refined the lowest, which it also tried at 24 other places. Another learned potential climbed from 32 copies of the lowest tops. DFT tried 3 of the lowest paths, and a lower one may exist. Moves between sites and conformers are taken to be faster than the step. One calculator jumped between all these structures, which is the likely cause of any warning on its trajectory's energy.", "known_errors": ["Against 15 barriers of small molecules on Ru, Rh, Ir and NiAl, derived from measurements (three are those of functionals that match molecular beams, one of them RPBE), the mean absolute error was 0.41 eV (46% of the mean size) in rev-vdW-DF2, 0.50 (55%) in r²SCAN+rVV10, 0.35 (39%) in optB88-vdW and 0.16 (18%) in RPBE. On average rev-vdW-DF2 put the 7 from the gas 0.56 eV (77%) too low, the 5 splittings on the surface 0.29 eV (31%) too low and the 3 recombinations 0.28 eV (22%) too high. In rev-vdW-DF2, 29 differences between them of over 0.2 eV (0.87 on average) were 58% off, and 86% had the right sign. So rev-vdW-DF2 missed our pass mark (0.2 eV and 25%, with differences under 50% off and 85% right in sign). RPBE met it. Trends between faces are barely tested. No measured case had a halogen, a precursor or a large ligand, or was on Mo or a silicide.", "In all 26 whole reactions that were checked against tabulated enthalpies (of metal halides, carbonyls and RuO₄), all four methods put the way from the gaseous precursor to the film too far uphill, by a mean 1.6 to 1.9 eV a molecule (47% to 57% of the mean size). Their spread doesn't show this error, and how it's shared among the steps is unknown.", "A random 162 steps were searched again on PET-MAD alone, about three times as hard and from another seed. In rev-vdW-DF2 its top was over 0.1 eV lower (about 14% of a typical barrier) in 24, and that much higher in 11. Only 10 of the lower ones were converged saddles that lead to the products, and those were at most 0.5 eV lower.", "As a test of the program alone, VASP made r²SCAN+rVV10 single points on the same structures for 1099 steps of smaller fragments without spin. Its barriers differed from our DFT code's by a mean 0.004 eV (0.6% of their mean size), and by at most 0.03."], "outcome": "The top is a saddle that was converged on DFT's forces, with a negative curvature along its mode. DFT relaxations from its two sides gave the structures before and after it. Those could stop at 0.05 eV/Å, so either may be a shelf and no true minimum.", "top_above_the_reactants_eV": {"rev-vdW-DF2": 0.15, "r²SCAN+rVV10": 0.16, "optB88-vdW": 0.14, "RPBE": 0.25, "range": "0.11 eV, 63% of their mean size (0.02 eV without RPBE)"}, "top_above_the_free_molecule_eV": {"rev-vdW-DF2": -3.95, "r²SCAN+rVV10": -4.54, "optB88-vdW": -4.0, "RPBE": -2.16, "range": "2.38 eV, 65% of their mean size (0.59 eV without RPBE)", "signs": "agree"}, "reaction_energy_eV": {"rev-vdW-DF2": -1.3, "r²SCAN+rVV10": -1.31, "optB88-vdW": -1.2, "RPBE": -1.13, "range": "0.18 eV, 15% of their mean size (0.11 eV without RPBE)", "signs": "agree"}, "rates": {"about": "By transition-state theory, at kT/h over the highest in free energy of the top and the two sides, with no tunnelling, diffusion or count of equivalent paths. Where two fragments meet, a constant is per site, and is to be multiplied by both coverages. The adsorbate's atoms vibrate harmonically on a rigid slab, with imaginary modes and those under 50 cm⁻¹ raised to that, which understates the entropy of what is loosely bound.", "°C": [200, 300, 400], "forward": {"rev-vdW-DF2_zero_point_change_to_the_top_eV": 0.0, "rev-vdW-DF2_prefactor_over_the_top_at_300_°C_per_s": "1.4e+12", "log10_rate_constant_per_s": {"rev-vdW-DF2": [10.6, 10.8, 11.0], "r²SCAN+rVV10": [10.5, 10.8, 11.0], "optB88-vdW": [10.6, 10.9, 11.1], "RPBE": [9.5, 10.0, 10.3], "range": [1.1, 0.9, 0.8], "range_without_RPBE": [0.1, 0.1, 0.1]}}, "backward": {"rev-vdW-DF2_zero_point_change_to_the_top_eV": 0.0, "rev-vdW-DF2_prefactor_over_the_top_at_300_°C_per_s": "1.5e+12", "log10_rate_constant_per_s": {"rev-vdW-DF2": [-3.2, -0.5, 1.4], "r²SCAN+rVV10": [-3.5, -0.8, 1.2], "optB88-vdW": [-2.1, 0.4, 2.1], "RPBE": [-2.5, 0.0, 1.8], "range": [1.4, 1.2, 0.9], "range_without_RPBE": [1.4, 1.2, 0.9]}}, "from_the_gas": {"about": "Of an ideal gas that is trapped at every collision, and then either leaves or takes this step, on 15 sites a nm².", "collisions_per_site_and_s_at_10_Pa": [3200.0, 2900.0, 2700.0], "log10_chance_per_collision": {"rev-vdW-DF2": [0.0, 0.0, 0.0], "r²SCAN+rVV10": [0.0, 0.0, 0.0], "optB88-vdW": [0.0, 0.0, 0.0], "RPBE": [0.0, 0.0, 0.0], "range": [0.0, 0.0, 0.0], "range_without_RPBE": [0.0, 0.0, 0.0]}}}, "in_rev-vdW-DF2": {"apart": {"MoOI4*": "Mo to 1 Mo and 2 Si; I to 1 Si (×3); O to 1 Si", "MoOI3*": "Mo to 2 Mo and 5 Si; I to 1 Si (×2); I to 2 Si; O to 1 Mo and 2 Si", "I*": "I to 1 Si"}, "along_the_path": {"before": {"eV_against_the_top_on_the_structures_mesh": -0.05, "parting_Mo1–I5_Å": 3.03, "bonded": "Mo to 1 Mo and 2 Si; I to 1 Si (×3); O to 1 Mo and 1 Si"}, "top": {"eV_against_the_top_on_the_structures_mesh": 0.0, "parting_Mo1–I5_Å": 3.51, "bonded": "Mo to 1 Mo and 2 Si; I to 1 Si (×3); O to 1 Mo and 1 Si"}, "after": {"eV_against_the_top_on_the_structures_mesh": -0.23, "parting_Mo1–I5_Å": 4.94, "bonded": "Mo to 1 Mo and 2 Si; I to 1 Si (×3); O to 1 Mo and 1 Si"}}, "at_the_top": {"bonds_to_the_slab_Å": {"Mo1–Si(s)": [2.5, 2.52], "Mo1–Mo(s)": [2.98], "I2–Si(s)": [2.67], "I3–Si(s)": [2.8], "I5–Si(s)": [2.54], "O6–Si(s)": [1.65], "O6–Mo(s)": [2.28]}, "own_bonds_Å": {"Mo1–I2": 2.81, "Mo1–I3": 2.83, "Mo1–I4": 2.79, "Mo1–O6": 2.05}, "bader_charge_e": -1.75, "bader_charges_e": {"Mo1": 0.95, "I2": -0.27, "I3": -0.3, "I4": -0.39, "I5": -0.36, "O6": -1.38}, "work_function_eV": {"clean": 4.58, "with_it": 5.28}, "d_band_centre_of_the_bonded_atoms_when_clean_eV": -0.28, "moment_of_the_cell_μB": 1.04, "largest_move_of_a_slab_atom_Å": 0.23, "wavenumbers_cm-1": "39i 27 31 37 44 57 76 81 96 100 106 134 179 187 205 213 353 668", "structure_Å": "Mo1 0.00 0.00 1.65; I2 2.61 -0.21 2.65; I3 -0.34 2.65 2.58; I4 -0.50 -0.88 4.25; I5 -3.42 0.08 2.46; O6 -0.51 -1.85 0.95; Mo(s) 0.27 -1.17 -1.08; Si(s) -0.68 1.21 -0.43; Si(s) 1.97 0.51 0.16; Si(s) -1.16 3.58 0.07; Si(s) -4.27 0.31 0.08; Si(s) -1.13 -3.07 0.01"}}, "notes": ["No barrier was sought between the gas and its adsorbed state."], "doubts": ["Some of these results are doubtful; see the notes after them."], "notes_on_the_results": {"doubts": ["MoOI4* moves distant atoms of the slab by up to 0.46 Å, so its energy may include a change of the face itself."]}, "run_times": ["a search for a fragment's poses with the learned potential PET-MAD (90 atoms): 732 s on 16 vCPUs (AMD EPYC).", "a search for a step's saddles with the learned potential PET-MAD (90 atoms): 1,862 s on 16 vCPUs (Intel Xeon).", "rev-vdW-DF2 search for a saddle and its ends in our DFT code, with the learned potential PET-MAD choosing the steps, 2 runs (90 atoms): 521 to 792 s each on 16 vCPUs (AMD EPYC, Intel Xeon).", "rev-vdW-DF2 relaxation of a slab in our DFT code (84 atoms): 23 s on 16 vCPUs (AMD EPYC).", "rev-vdW-DF2 single point on a slab in our DFT code, with a search for lower electronic states, 3 runs (84 to 90 atoms): 16 to 186 s each on 16 vCPUs (AMD EPYC).", "r²SCAN+rVV10 single point on a slab in our DFT code, with a search for lower electronic states, 2 runs (84 to 90 atoms): 92 to 317 s each on 16 vCPUs (AMD EPYC).", "optB88-vdW single point on a slab in our DFT code, with a search for lower electronic states, 2 runs (84 to 90 atoms): 29 to 169 s each on 16 vCPUs (AMD EPYC).", "RPBE single point on a slab in our DFT code, with a search for lower electronic states, 2 runs (84 to 90 atoms): 41 to 387 s each on 16 vCPUs (AMD EPYC, Intel Xeon).", "searches for saddles and their ends with a learned potential, and not DFT (90 atoms): 8 s on one shared H100.", "rev-vdW-DF2 force constants of an adsorbate by finite differences in our DFT code (90 atoms): 1,730 s on 16 vCPUs (Intel Xeon)."]}